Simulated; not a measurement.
{"formula": "BaNb2O6", "space_group": "Pmma", "property": "Raman spectrum", "method": {"name": "harmonic modes at Γ, from force constants, Born charges and Raman tensors by perturbation theory in r²SCAN, with Placzek's formula for a powder's areas at 532 nm and 300 K, off resonance", "program": "The DFT code, with our own scripts for the modes, their symmetries and their areas", "known_error": "In our tests on 40 insulators, half of 110 measured Raman lines were met within 1.4%, and nine in ten within 7%; none of those crystals had an imaginary mode at Γ."}, "notes": ["Strongest means of largest area. Widths aren't calculated, and a narrow line may stand taller.", "A mode whose frequency is imaginary or zero has no Raman strength.", "Only a few kinds of bond are examined in naming a mode's motion, so it may also stretch others.", "A negative frequency is an imaginary one.", "The remaining notes are on the crystal's structure and ground state.", "A real form can lie above another if it is made at high pressure or temperature. DFT can also misrank two forms, as r²SCAN puts rutile above anatase, and hcp Co above bcc.", "The gap in r²SCAN is typically 20 to 30% too narrow, by our tests."], "caution": "Some of these results are doubtful; see the notes after them.", "structure": {"cell": {"a": 10.503, "b": 3.924, "c": 6.163}, "sites": [["Ba", "2e", 0.25, 0, 0.1831], ["Nb", "4j", 0.0774, 0.5, 0.7147], ["O", "2b", 0, 0.5, 0], ["O", "2f", 0.25, 0.5, 0.8437], ["O", "4i", 0.0845, 0, 0.7205], ["O", "4j", 0.1077, 0.5, 0.3969]], "relaxed_in": "r²SCAN", "starting_structure": "a calculated one from the Materials Project"}, "values": {"lines_allowed_by_symmetry": 24, "strongest_line_cm-1": null, "strongest_line_percent_of_area": null, "strongest_line_efficiency_1e-9_per_cm_per_sr": null, "total_efficiency_1e-9_per_cm_per_sr": null, "lines": [{"frequency_cm-1": -140, "symmetry": "B3g", "area_percent_of_strongest": null, "kinetic_energy_and_motion": "Nb 95%"}, {"frequency_cm-1": -131, "symmetry": "B1g", "area_percent_of_strongest": null, "kinetic_energy_and_motion": "Nb 99%"}, {"frequency_cm-1": 47, "symmetry": "B2g", "area_percent_of_strongest": null, "kinetic_energy_and_motion": "Ba 92%"}, {"frequency_cm-1": 57, "symmetry": "Ag", "area_percent_of_strongest": null, "kinetic_energy_and_motion": "Ba 98%"}, {"frequency_cm-1": 73, "symmetry": "B3g", "area_percent_of_strongest": null, "kinetic_energy_and_motion": "Ba 99%"}, {"frequency_cm-1": 139, "symmetry": "B2g", "area_percent_of_strongest": null, "kinetic_energy_and_motion": "Nb 51%, O 49%"}, {"frequency_cm-1": 160, "symmetry": "Ag", "area_percent_of_strongest": null, "kinetic_energy_and_motion": "O 72%, Nb 28%"}, {"frequency_cm-1": 207, "symmetry": "B2g", "area_percent_of_strongest": null, "kinetic_energy_and_motion": "O 76%, Nb 21%"}, {"frequency_cm-1": 222, "symmetry": "Ag", "area_percent_of_strongest": null, "kinetic_energy_and_motion": "O 75%, Nb 25%"}, {"frequency_cm-1": 229, "symmetry": "B3g", "area_percent_of_strongest": null, "kinetic_energy_and_motion": "O 95%"}, {"frequency_cm-1": 266, "symmetry": "B2g", "area_percent_of_strongest": null, "kinetic_energy_and_motion": "O 56%, Nb 39%"}, {"frequency_cm-1": 272, "symmetry": "B1g", "area_percent_of_strongest": null, "kinetic_energy_and_motion": "O 100%"}, {"frequency_cm-1": 276, "symmetry": "B3g", "area_percent_of_strongest": null, "kinetic_energy_and_motion": "O 99%"}, {"frequency_cm-1": 300, "symmetry": "Ag", "area_percent_of_strongest": null, "kinetic_energy_and_motion": "Nb 66%, O 34%"}, {"frequency_cm-1": 327, "symmetry": "Ag", "area_percent_of_strongest": null, "kinetic_energy_and_motion": "O 77%, Nb 22%"}, {"frequency_cm-1": 384, "symmetry": "B2g", "area_percent_of_strongest": null, "kinetic_energy_and_motion": "Nb 77%, O 23%"}, {"frequency_cm-1": 432, "symmetry": "B1g", "area_percent_of_strongest": null, "kinetic_energy_and_motion": "O 100%; stretches Nb–O"}, {"frequency_cm-1": 447, "symmetry": "B2g", "area_percent_of_strongest": null, "kinetic_energy_and_motion": "O 100%; stretches Nb–O"}, {"frequency_cm-1": 456, "symmetry": "Ag", "area_percent_of_strongest": null, "kinetic_energy_and_motion": "Nb 52%, O 47%"}, {"frequency_cm-1": 480, "symmetry": "B3g", "area_percent_of_strongest": null, "kinetic_energy_and_motion": "O 100%; stretches Nb–O"}, {"frequency_cm-1": 483, "symmetry": "Ag", "area_percent_of_strongest": null, "kinetic_energy_and_motion": "O 97%; stretches Nb–O"}, {"frequency_cm-1": 566, "symmetry": "B2g", "area_percent_of_strongest": null, "kinetic_energy_and_motion": "O 97%; stretches Nb–O"}, {"frequency_cm-1": 618, "symmetry": "Ag", "area_percent_of_strongest": null, "kinetic_energy_and_motion": "O 97%; stretches Nb–O"}, {"frequency_cm-1": 764, "symmetry": "B2g", "area_percent_of_strongest": null, "kinetic_energy_and_motion": "O 96%; stretches Nb–O"}], "optical_modes_by_where_symmetry_allows_them": {"Raman": "8Ag + 3B1g + 8B2g + 5B3g", "infrared": "9B1u + 5B2u + 9B3u", "neither Raman nor infrared": "4Au"}, "mean_electronic_permittivity": 5.25}, "ground_state": {"method": "r²SCAN", "program": "dft", "energy_above_hull_meV_per_atom": 36, "magnetic_order": "none"}, "notes_on_the_results": {"notes": ["Its lines under 50 cm⁻¹ aren't counted among the strongest, in the shares or in the efficiencies. They lie close to the laser's own line, and their areas go nearly as the inverse square of an unsure frequency. As calculated, and in percent of the strongest line above 50 cm⁻¹, the area is 3 at 47 cm⁻¹.", "By the unsettled areas, the line of largest area above 50 cm⁻¹, at 618 cm⁻¹ and of symmetry Ag, has an efficiency of 329 × 10⁻⁹ per cm and steradian, and 33% of the area of all the lines above 50 cm⁻¹. Together, they have 998 × 10⁻⁹ per cm and steradian.", "No strongest line or area counts as a value, since the structure is unstable as calculated.", "In the vibration at 618 cm⁻¹, with the largest move of an atom taken as 0.1 Å, the first-order changes of length include 0.00 to +0.09 Å for Nb–O (1.94 to 2.06 Å long, and changing most at 1.98) and −0.07 to −0.01 Å for Ba–O (2.80 to 3.34 Å long, and changing most at 2.80).", "For the three strongest lines above 50 cm⁻¹ by the unsettled areas, the sites with at least 15% of the kinetic energy are: O4 (96%) in the Ag line at 618 cm⁻¹; Ba (98%) in the Ag line at 57 cm⁻¹; Nb (66%) and O3 (29%) in the Ag line at 300 cm⁻¹. An element's sites are numbered in the structure's order.", "With a least direct gap of only 2.95 eV in r²SCAN, the Raman strengths are rough, and in our test a gap of 1.2 eV gave ZnO the wrong strongest line. They grow fast as a gap narrows, so any error in the gap shows in them, and a laser of 2.33 eV that is near the real gap, or above it, gives other strengths, by resonance.", "An imaginary frequency means that in r²SCAN the crystal would distort along that vibration. Moving the atoms along the vibration at 208i cm⁻¹ would lower the space group to Pma2.", "An imaginary mode, B2u at 208i cm⁻¹, isn't Raman-active, and so isn't among the lines.", "Its harmonic spectrum, by frozen waves, has a mode of 208i cm⁻¹ at Γ, so the crystal may distort at 0 K, and all of this is for the undistorted structure.", "The remaining notes are on the crystal's structure and ground state.", "The crystal lies 36 meV per atom above another structure of this formula, a measured one (COD 1534920) in space group P2_1/c."]}, "run_times": {"this_property": ["r²SCAN DFPT Γ-point phonons, permittivity and Born charges with their ground state (18 atoms, 60 k-points, further k-points of its own for the field's response): 52 s on 16 vCPUs (AMD EPYC).", "r²SCAN DFPT Raman tensors and χ⁽²⁾ with their ground state (18 atoms, 72 k-points, 144-point k-mesh for the density and further k-points of its own for the field's response): 2.9 min on 16 vCPUs (AMD EPYC).", "Together these used 60 vCPU-minutes."]}}